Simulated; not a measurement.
{"formula": "Zr3N4", "space_group": "I-43d", "property": "point defect", "of": {"defect": "Sc on Zr's site"}, "method": {"name": "r²SCAN supercell at one k-point, searched from several starting structures in PBEsol, relaxed in VASP, given its energies by single points in our DFT code, corrected for its size, and set against HSE06's band edges", "program": "VASP 6.6.1 for the supercells' structures, with our DFT code for their energies, our DFT code for the band edges and the permittivity, and pydefect 0.10.1 for the correction", "known_error": "Twenty-four acceptors' levels were 0.26 eV from measured ones on average, and mostly too deep; formation energies were 0.5 eV off for Schottky and Frenkel pairs, nearly all in halides, and a like calculation of neutral oxygen vacancies was 0.8 eV off. All those tests but the oxygen vacancies' had VASP's energies for the supercells, and not our DFT code's. The cells weren't relaxed again in our DFT code, which would usually change the energies only slightly."}, "notes": ["Charges from +1 to −1 were calculated, in a supercell of 56 atoms whose images lie 9.6 Å apart. There, at one mean-value k-point, away from Γ, VASP relaxed eight defect structures with PBEsol, and then, with r²SCAN, the best at each charge that the defect held. A relaxation stops, often at its first step in the second functional, once it is predicted to gain under 4 meV more in the first or 8 meV in the second, and that gain is counted. One that runs out of steps may have up to 50 meV left. The size correction (after Kumagai and Oba) uses a static permittivity of 44.", "Where Sc has a partly filled d or f shell, its levels are less sure, since r²SCAN misplaces such a shell.", "Only the nearest neighbours are listed, so longer bonds may be left out.", "The remaining notes are on the crystal's structure and ground state.", "The measured crystal that matches it was made under high pressure, and may be only metastable at normal pressure.", "A real form can lie above another if it is made at high pressure or temperature. DFT can also misrank two forms, as r²SCAN puts rutile above anatase, and hcp Co above bcc."], "caution": "Some of these results are doubtful; see the notes after them.", "values": {"host_band_gap_eV": 1.56, "stable_charges": null, "transition_levels": [{"charges": "0/-1", "above_valence_band_eV": null, "below_conduction_band_eV": null}], "formation_energy_with_fermi_level_at_valence_band_top_eV": {"0": 1.57, "-1": 1.58}, "formation_energy_with_fermi_level_in_mid_gap_eV": 0.8, "growth_for_these_energies": {"chemical_potentials_from_elements_at_0_K_eV": {"Sc": -4.4, "Zr": -4.15}, "in_equilibrium_with": ["the phases into which the crystal would decompose, in its place", "solid Zr₄N₅ from OQMD", "solid Sc₅ZrN₆ from Alexandria"]}}, "structure": {"cell": {"a": 6.776}, "sites": [["Zr", "12a", 0.375, 0, 0.25], ["N", "16c", 0.0647, 0.0647, 0.0647]], "relaxed_in": "r²SCAN", "starting_structure": "a measured one from the Crystallography Open Database"}, "ground_state": {"method": "r²SCAN", "program": "our DFT code", "energy_above_hull_meV_per_atom": 61, "magnetic_order": "none"}, "notes_on_the_results": {"notes": ["Aligned by the mean electrostatic potential, HSE06's valence-band top lies 0.44 eV below r²SCAN's, and its conduction-band bottom 0.12 eV above r²SCAN's, whose gap is 1.01 eV with the supercell's settings. Unless it is said below, a deep level stays put while those edges move, so its depth changes by that edge's shift.", "The formation energies and levels are from single points in our DFT code with r²SCAN, at the same k-point, on the structures that VASP relaxed: the perfect cell's and the defect's at charges of +1 and −1. The elements' energies are our DFT code's too, as the chemical potentials are. The structures, the spins, the orbitals that decide which states count and the band masses are VASP's. So are r²SCAN's own gap and band edges above.", "At a charge of −1, it has 8 N at 2.23 to 2.52 Å, where Zr had 8 N at 2.22 to 2.49 Å.", "By these energies the crystal can't form from N₂ at 1000 K and 1 bar (−1.03 eV for N), so, of the growths that its competing phases allow, the one that needs the least of that gas is taken, whether or not it is the best. These energies put the crystal 32 meV per atom above its competing phases of other formulas, so it is taken as level with them, which narrows the chemical potentials' range or fixes them.", "With two or more holes, this defect may have a lower structure than the search found, since the atoms around it can then bond or move in more ways than were tried. So the values that this is likeliest to change aren't given, and the others are for the structures that were found.", "The remaining notes are on the crystal's structure and ground state.", "The crystal lies 61 meV per atom above another structure of this formula, one from the Materials Project in space group Pnma.", "At its size, the gap in r²SCAN is typically 20 to 40% too narrow, by our tests, and can be under half the real one."]}, "run_times": {"this_property": ["Our DFT code, r²SCAN single point, 4 runs: from 8 s (14 atoms, 4×4×4 k-mesh) to 24 s (56 atoms, 1 k-point) on 4 vCPUs, summing to 74 s.", "Our DFT code, HSE06 single point with band energies (14 atoms, 5×5×5 k-mesh, bands at 1 k-point): 42 s on 16 vCPUs (AMD EPYC).", "Our DFT code, r²SCAN single point with band energies (14 atoms, 5×5×5 k-mesh, bands at 4 k-points): 7 s on 4 vCPUs (AMD EPYC).", "Our DFT code, r²SCAN DFPT Γ-point phonons, permittivity and Born charges with their ground state (14 atoms, 6×6×6 k-mesh, further k-points of its own for the field's response): 42 s on 16 vCPUs (AMD EPYC).", "pydefect, finite-size charge corrections, 7 runs: 2 to 3 s each on 4 vCPUs, summing to 16 s.", "Its runs, timed or not, include those on the perfect crystal, and any on an element, but not those behind its hull of competing phases."]}}